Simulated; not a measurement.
{"formula": "YAu2In2", "space_group": "Pmmn", "property": "relaxed structure and formation energy", "method": {"name": "r²SCAN", "program": "our DFT code", "known_error": "On alloys and other crystals with few anions or none in our tests, it missed measured formation enthalpies by 0.05 eV per atom and volumes by 1.5% on average. Its competing phases and elements may have used any of our builds. Put on one zero, their energies agreed within 0.13 meV per atom in nine of ten, but about one magnetic run in fifty ended in another state."}, "notes": ["A learned potential took the relaxation's first steps, and DFT finished it. No distortion of lower symmetry was looked for, except any that an order of spins or orbitals brings, so the crystal may be unstable against one.", "The values with spin–orbit coupling rest on a further run, with no atom moved. All the others leave it out. In our tests on six compounds, our DFT code and VASP differed by 0.01 eV per atom on average in the coupling's effect on the formation energy.", "The hull is built from a list of measured and predicted phases of these elements, in the same method. Most of those were relaxed by a learned potential and then loosely by DFT, which in a few left the potential's cell as it was.", "In our tests the cohesive energies of 22 transition metals missed by 0.4 eV per atom on average, and a compound carries its elements' errors in proportion.", "The states at the Fermi level are averaged over about 0.1 eV.", "A label such as Au1 counts that element's sites, in the structure's order.", "The formation energy is relative to hcp Y (ferromagnetic in r²SCAN, unlike the real metal; the moments lower that metal by about 40 meV per Y atom), fcc Au and tetragonal In.", "Our list of phases has no other structure of this formula, so none was compared."], "structure": {"origin_choice": 2, "cell": {"a": 4.871, "b": 4.878, "c": 9.807}, "sites": [["Y", "2a", 0.25, 0.25, 0.1781], ["Au", "2b", 0.25, 0.75, 0.0166], ["Au", "2b", 0.25, 0.75, 0.653], ["In", "2a", 0.25, 0.25, 0.5117], ["In", "2a", 0.25, 0.25, 0.8301]], "relaxed_in": "r²SCAN", "before_relaxation": {"source": "a calculated one from the Alexandria database", "space_group": "Pmmn", "origin_choice": 2, "cell": {"a": 4.909, "b": 4.941, "c": 9.875}, "sites": [["Y", "2a", 0.25, 0.25, 0.1762], ["Au", "2b", 0.25, 0.75, 0.0148], ["Au", "2b", 0.25, 0.75, 0.6545], ["In", "2a", 0.25, 0.25, 0.51], ["In", "2a", 0.25, 0.25, 0.8284]]}}, "values": {"formation_energy_eV_per_atom": -0.63, "energy_above_hull_meV_per_atom": 34, "cohesive_energy_eV_per_atom": 3.78, "band_gap_eV": 0.0, "states_at_fermi_level_per_eV_per_atom": 0.24, "unenhanced_sommerfeld_coefficient_mJ_per_K2_per_mol_of_atoms": 0.57, "density_g_per_cm3": 10.16, "volume_Å3_per_atom": 23.3, "magnetic_order": "none", "formation_energy_with_spin_orbit_eV_per_atom": -0.647, "band_gap_with_spin_orbit_eV": 0.0, "states_at_fermi_level_with_spin_orbit_per_eV_per_atom": 0.25, "dimensions_of_bonding": 3, "is_polar": false, "nearest_neighbours_Å": {"Au–In": 2.81, "Y–Au": 2.91}, "neighbours": {"Y": "6 Au (2 at 2.91, 2 at 2.95 and 2 at 3.09 Å) and 6 In (1 at 3.27, 1 at 3.41 and 4 at 3.45 Å)", "Au1": "4 In (2 at 2.86 and 2 at 3.05 Å) and 4 Y (2 at 2.91 and 2 at 3.09 Å)", "Au2": "6 In (2 at 2.81, 2 at 2.92 and 2 at 2.99 Å) and 2 Y at 2.95 Å", "In1": "4 Au (2 at 2.81 and 2 at 2.92 Å), 5 In (1 at 3.12 and 4 at 3.45 Å) and 1 Y at 3.27 Å", "In2": "6 Au (2 at 2.86, 2 at 2.99 and 2 at 3.05 Å), 1 In at 3.12 Å and 5 Y (1 at 3.41 and 4 at 3.45 Å)"}, "shortest_distances_of_other_pairs_Å": {"Au–Au": 3.46}, "lowest_mixture_of_other_formulas": [{"formula": "YAu2In", "space_group": "Fm-3m", "share_of_atoms": 0.4, "formation_energy_eV_per_atom": -0.774, "structure_is_from": "the Materials Project"}, {"formula": "AuIn2", "space_group": "Fm-3m", "share_of_atoms": 0.3, "formation_energy_eV_per_atom": -0.312, "structure_is_from": "the Materials Project"}, {"formula": "YAuIn", "space_group": "P-62m", "share_of_atoms": 0.3, "formation_energy_eV_per_atom": -0.868, "structure_is_from": "the Materials Project"}], "energy_above_that_mixture_meV_per_atom": 34}, "notes_on_the_results": {"notes": ["No lower state came from starting with parallel spins."]}, "run_times": {"relaxation_and_ground_state": ["The learned potential PET-MAD, first guess at the structure, which DFT may not use (10 atoms): 11 s on 4 vCPUs (AMD EPYC).", "Our DFT code, r²SCAN single point, 5 runs (10 atoms): from 14 s (48 k-points, spin-polarised) to 26 s (392 k-points) on 4 vCPUs (AMD EPYC), summing to 91 s.", "Our DFT code, r²SCAN relaxation (10 atoms, 180 k-points, 4 steps): 13 s on 16 vCPUs (AMD EPYC).", "Our DFT code, r²SCAN single point with band energies (10 atoms, 180 k-points, bands at 195 k-points): 11 s on 16 vCPUs (AMD EPYC).", "Our DFT code, r²SCAN single point with density of states (10 atoms, 72 k-points, 576-point k-mesh for the density of states): 10 s on 16 vCPUs (AMD EPYC).", "Our DFT code, r²SCAN+SOC single point with density of states (10 atoms, 72 k-points, 576-point k-mesh for the density of states): 30 s on 16 vCPUs (AMD EPYC).", "Together these used 24 vCPU-minutes."]}}